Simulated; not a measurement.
{"formula": "Pd2IrO6", "space_group": "Pnnm", "property": "orbital make-up of the electronic states", "method": {"name": "r²SCAN, with Löwdin's projections of the states", "program": "our DFT code", "known_error": "In our tests on 61 crystals, our DFT code and VASP agreed within 0.05 eV on a centre and 1 point on a share nine times in ten, but another choice of orbitals often changes a share by 10 to 60% of itself, and typically moves a centre by 0.1 eV, or by 0.3 for an early metal's d and 0.7 for a metal's p."}, "notes": ["Our DFT code projects the states on free atoms' orbitals, made orthogonal by Löwdin's method, and our own script averages over energy, so counts and shares are approximate.", "A shell's centre is the mean energy of the middle 80% of its filled states, over all its element's atoms, and its marks are the means around their 10% and 90% points. Its count includes its share of the bonds, so a formally empty shell has one too.", "What a shell has below the lowest energy that is counted, as in the 2s bands of N, O and F, is left out, so its count can be short.", "Energies are from the Fermi level, and states are counted down to −12 eV. A shell may have gaps between its marks, so its centre is a mean and needn't be a level. Weight in a distant band can pull a mark far out, and the centre too.", "Densities of states are of both spins, and are converged to about 5%, except beside narrow peaks and in dips. Those at the Fermi level are averaged over about 0.1 eV, so beside a steep edge they take in its tail.", "The rest of the states lies in shells that aren't named, such as most elements' outer s, or in no orbital, as between the atoms. Most metals' empty p shells aren't projected on, so their neighbours' counts and shares take in part of that weight.", "These states are calculated without spin–orbit coupling, which would split Ir 5d.", "The remaining notes are on the crystal's structure and ground state.", "Without a U, r²SCAN can turn an insulating oxide or halide with moments into a metal.", "The magnetic orders were compared without spin–orbit coupling, which is strong on Ir, and can change which is lowest.", "r²SCAN can give a metal moments that are too large, or that the real one lacks, and can choose the wrong order."], "caution": "The crystal's structure or ground state is in some doubt; see the notes after the results.", "structure": {"cell": {"a": 4.442, "b": 4.605, "c": 9.341}, "sites": [["Pd", "4e", 0, 0, 0.3335], ["Ir", "2a", 0, 0, 0], ["O", "4g", 0.2623, 0.3347, 0], ["O", "8h", 0.2307, 0.8483, 0.1649]], "relaxed_in": "r²SCAN", "starting_structure": "a calculated one from the Alexandria database"}, "values": {"filled_shells": {"Pd 4d": {"electrons_per_atom": 7.9, "centre_eV": -4.45, "lower_mark_eV": -7.6, "upper_mark_eV": -1.7}, "Ir 5d": {"electrons_per_atom": 6.5, "centre_eV": -4.27, "lower_mark_eV": -7.9, "upper_mark_eV": -0.7}, "O 2p": {"electrons_per_atom": 4.8, "centre_eV": -4.65, "lower_mark_eV": -7.7, "upper_mark_eV": -1.4}}, "states_at_the_fermi_level_per_eV_per_atom": 0.2, "mean_states_per_eV_per_atom_in_ranges_from_the_fermi_level": {"−1.5 to 0 eV": 0.45, "−0.3 to 0 eV": 0.17, "0 to 0.3 eV": 0.4, "0 to 1.5 eV": 0.43}, "shares_at_the_fermi_level_percent": {"O 2p": 42, "Pd 4d": 29, "Ir 5d": 22, "the rest": 8}, "states_at_the_fermi_level_per_eV_per_atom_of_its_element": {"Pd 4d": 0.26, "Ir 5d": 0.39, "O 2p": 0.13}}, "ground_state": {"method": "r²SCAN", "program": "our DFT code", "energy_above_hull_meV_per_atom": 0, "magnetic_order": "ferromagnetic", "kind_of_order_is_decided_in_this_method": false}, "notes_on_the_results": {"notes": ["Within 1.5 eV of the Fermi level the density of states, per eV and atom and averaged over about 0.1 eV, is highest (0.69) at +0.55 eV. It stays above half of that from +0.38 to +1.28 eV. Within 1.5 eV of the Fermi level it is lowest (0.14) at −0.10 eV.", "The remaining notes are on the crystal's structure and ground state.", "The crystal's relaxation began in space group P4_2/mnm with 18 atoms in the primitive cell, and didn't keep that symmetry.", "The magnetic order is undecided, since the lowest states are too close to rank with confidence."]}, "run_times": {"this_property": ["Our DFT code, r²SCAN single point with density of states (36 atoms, 128 k-points, 735-point k-mesh for the density of states, spin-polarised): 7.3 min on 16 vCPUs (AMD EPYC)."]}}